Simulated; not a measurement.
{"formula": "Zr4Fe3Al16", "space_group": "P4/mmm", "property": "magnetic ground state among collinear orders", "method": {"name": "r²SCAN", "program": "dft", "known_error": "On metals of V to Ni other than oxides and halides in our tests, it told rightly whether a magnet has a net moment or is an antiferromagnet in 82 of 96, made strong magnets' net moments 14% too large on average, and gave moments to 13 of 22 that have no magnetic order. Its competing phases and elements may have used any of our builds. Put on one zero, their energies agreed within 0.13 meV per atom in nine of ten, but about one magnetic run in fifty ended in another state."}, "notes": ["The moments are spins alone, and a site's is that within a sphere whose radius is about 0.4 of its atom's shortest bond.", "A label such as Fe1 counts that element's sites, in the structure's order.", "r²SCAN puts the magnetic metals Cr, Fe and Co too low in energy beside many of their compounds, so one that has been made can seem unstable, most of all where that element is among its competing phases.", "Plain r²SCAN's moments in the antiferromagnetic metals that we tested were about right where the measured ones are large, but 1 to 2 μB too high where those are about 2 μB or less. Plain r²SCAN also gives moments, small or large, to many metals that have no magnetic order."], "caution": "Some of these results are doubtful; see the notes after them.", "structure": {"cell": {"a": 5.859, "c": 10.886}, "sites": [["Zr", "4i", 0, 0.5, 0.1919], ["Fe", "1a", 0, 0, 0], ["Fe", "2e", 0, 0.5, 0.5], ["Al", "2g", 0, 0, 0.2124], ["Al", "2h", 0.5, 0.5, 0.1927], ["Al", "4j", 0.2765, 0.2765, 0], ["Al", "8r", 0.252, 0.252, 0.3821]], "relaxed_in": "r²SCAN", "starting_structure": "a calculated one from the Alexandria database"}, "values": {"magnetic_order": "antiferromagnetic", "kind_of_order_is_decided_in_this_method": false, "net_moment_μB_per_formula_unit": 0.0, "site_moments_μB": {"Zr": 0.0, "Fe1": [1.02, -1.02], "Fe2": [1.05, -1.05]}, "list_of_orders": [{"order": "another order (1.0 μB on only 1/3 of the Fe)", "energy_meV_per_magnetic_atom": -1.7}, {"order": "parallel spins (1.0 μB on only 1/3 of the Fe)", "energy_meV_per_magnetic_atom": 0}, {"order": "spins opposed in half of the Fe1–Fe1 pairs at 5.85 Å and half of the Fe2–Fe2 pairs at 5.85 Å (0.3 to 1.0 μB on only 2/3 of the Fe)", "energy_meV_per_magnetic_atom": 0.2}]}, "ground_state": {"method": "r²SCAN", "program": "dft", "energy_above_hull_meV_per_atom": 79}, "notes_on_the_results": {"notes": ["By their coarse meshes of k-points, the list's energies can be several meV off.", "The magnetic order is undecided, since the lowest states are too close to rank with confidence. One of them has a net moment of 0.7 μB per formula unit, and the values are for another. Spins are opposed in all of the Fe2–Fe2 pairs at 4.14 Å and in none of the Fe1–Fe1 pairs at 5.86 Å.", "This is the lowest state found from 13 collinear starts. The list's distances and energies, per Fe, are from rougher runs with fewer k-points, on the structure relaxed from parallel spins. The order that ends lowest has all of Fe2–Fe2 at 4.14 Å, none of Fe1–Fe1 at 5.85 Å and none of Fe2–Fe2 at 5.85 Å opposed. With the two compared states relaxed and with the full k-points, this state lies 3.1 meV per Fe below parallel spins. The order that is lowest in the list ends 3.1 meV per Fe above this one. The list leaves out further states, from +0.3 up."]}}